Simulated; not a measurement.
{"formula": "Ag8InGa2", "space_group": "C2/m", "property": "electric field gradients and quadrupole couplings", "method": {"name": "r²SCAN", "program": "dft", "known_error": "In our tests on 74 crystals, 83 quadrupole couplings of various elements lay typically 10% from the measured ones, and within 25% four times in five, though small ones can be far off."}, "notes": ["The gradients are for atoms at rest. Vzz is the tensor's principal value of largest size. A coupling is the size of eQVzz/h, for the isotope's tabulated quadrupole moment Q (Stone, IAEA, INDC(NDS)-0833, 2021). A site's number counts its element's sites in the structure's order.", "Spin–orbit coupling is left out, which can move the gradients at and beside In. In our tests it moved some heavy elements' by next to nothing, and Bi's in Bi₂Se₃ by over half."], "caution": "Some of these results are doubtful; see the notes after them.", "structure": {"cell": {"a": 14.869, "b": 4.133, "c": 6.468, "beta": 105.25}, "sites": [["Ag", "4i", 0.0943, 0, 0.461], ["Ag", "4i", 0.183, 0, 0.9195], ["Ag", "4i", 0.3569, 0, 0.7961], ["Ag", "4i", 0.4518, 0, 0.2721], ["In", "2a", 0, 0, 0], ["Ga", "4i", 0.2761, 0, 0.3555]], "relaxed_in": "r²SCAN", "starting_structure": "a calculated one from the Alexandria database"}, "values": {"sites": {"Ag1": {"Vzz_1e21_V_per_m2": 1.51, "asymmetry": 0.59}, "Ag2": {"Vzz_1e21_V_per_m2": 1.44, "asymmetry": 0.02}, "Ag3": {"Vzz_1e21_V_per_m2": -1.9, "asymmetry": 0.7}, "Ag4": {"Vzz_1e21_V_per_m2": 1.43, "asymmetry": 0.17}, "In": {"Vzz_1e21_V_per_m2": -1.47, "asymmetry": 0.41, "isotope": "115In", "quadrupole_coupling_size_MHz": 27.4, "highest_NQR_line_MHz": 4.5}, "Ga": {"Vzz_1e21_V_per_m2": -2.26, "asymmetry": 0.29, "Vzz_axis": "at 27° to its shortest bond (to Ag)", "isotope": "69Ga", "quadrupole_coupling_size_MHz": 9.36, "highest_NQR_line_MHz": 4.74}}}, "ground_state": {"method": "r²SCAN", "program": "dft", "energy_above_hull_meV_per_atom": 21, "magnetic_order": "none"}, "notes_on_the_results": {"notes": ["At Ga, a coarser mesh of k-points changes the gradient by 11%.", "By Löwdin's projections, Ga's p orbital along the axis of Vzz holds 0.95 electrons, and the two across it 0.82 each on average. These counts move charge from anions to cations, so they compare only between sites with like neighbours, and to about 0.03 electron. In our tests an imbalance of under 0.2 electron followed the gradient poorly.", "At Ag1, Ag2, Ag3, Ag4 and In, a coarser mesh of k-points may change the gradient by up to a quarter, or by 0.04 × 10²¹ V/m² where it is small."]}, "run_times": {"this_property": ["r²SCAN single point with electric field gradients, 2 runs (11 atoms): 16 s (450 k-points) and 28 s (1,080 k-points) on 16 vCPUs (AMD EPYC).", "r²SCAN single point (11 atoms, 450 k-points): 21 s on 16 vCPUs (AMD EPYC).", "Together these used 17 vCPU-minutes."]}}